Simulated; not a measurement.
{"fragment": "SiHCl3", "formula": "SiHCl3", "covered_by": "CO*, 4 in the cell, or 3.4 a nm²", "face": "CoSi(100)", "about": "Part of a network of reactions for the thermal atomic layer deposition of CoSi on itself. The slab was cut from the crystal at rev-vdW-DF2's lattice (a = 4.419 Å), and is 7.5 Å thick, with its lowest 50% of atoms held and Co and Si outermost. In rev-vdW-DF2 it had the lowest surface energy, by only 1 to 3%, of 29 endings of 6 low-index faces that aren't polar, each in its smallest cell, at chemical potentials midway between those of the film's equilibria with its two neighbouring solids. In rev-vdW-DF2's tests of this slab with Cl, CO and an adatom, a finer k-mesh than the energies' moved an energy of adsorption by up to 0.008 eV (0.5%), a wider cell (where the site was the same) by 0.005 eV (0.3%), and more held layers by 0.01 eV (0.7%), where the percentages are of those energies' mean size. The clean slab has no moment in rev-vdW-DF2, but r²SCAN+rVV10 has a magnetic state that is 20 meV an atom lower, which isn't used.", "method": "Plane-wave PAW DFT in our DFT code. rev-vdW-DF2 made the structures and vibrations, from starts that learned potentials proposed, and r²SCAN+rVV10, optB88-vdW and RPBE are single points on those structures. optB88-vdW is close kin to rev-vdW-DF2, so their agreement shows little. RPBE has no dispersion, so it binds large fragments too weakly, to the slab and to each other. A star marks what is adsorbed. Energies are electronic, with no zero-point energy unless they say so. PET-MAD ran with D3 dispersion. The slab is Co48Si48, with its lowest 48 atoms held, in a cell of 1.17 nm² by 25 Å, with a dipole correction. Its k-mesh is 2×2 shifted for structures and 3×3 for energies, which are extrapolated from a Gaussian smearing of 0.2 eV. Each energy had a search for lower electronic states. rev-vdW-DF2's also tested for a magnet, and the other methods have spin only where it found one. In a bond or a structure the slab's atoms are marked (s) and the layer's (l), and z is from the slab's highest atom under the layer alone. Atoms count as bonded within 1.22 times the sum of their covalent radii plus 0.1 Å, and hollows of different stacking aren't told apart. Wavenumbers are with the slab held still, so by the reduced mass the stretch of a bond to one of its atoms is too low, by up to about half where that atom is much the lighter. The layer is held still too, so the stretch of a heavy atom's bond to one of its light atoms can be several times too low. The layer's copies are spectators, and whatever the equation names is added to them. Every structure has that same count, which stay whole on the slab but are arranged anew, and its energy is taken against the layer alone, as its own search arranged it, which needn't be the lowest way. What is added can squeeze the spectators into the rest of a small cell, which can cost more than on a wide face at this coverage. Only a metal atom that is added, bare or in a complex, may bond to spectators, and not if one of its ligands is their like. Any other bond to one counts as another species, and so as another step. Whether such a layer would form, or last at a process's temperature, isn't tested here.", "the_layer_alone_in_rev-vdW-DF2": {"copies_by_their_bonds": {"C to 1 Co": 4}}, "known_errors": ["Against 9 binding energies of H, O and small molecules on Ru, Rh and Ir, derived from measurements, the mean absolute error was 0.33 eV (29% of the mean size) in rev-vdW-DF2, 0.49 (43%) in r²SCAN+rVV10, 0.33 (29%) in optB88-vdW and 0.29 (25%) in RPBE. In rev-vdW-DF2, all of them were too strong. RPBE's error is mostly that of NH₃ and two alkanes, which it binds too weakly or not at all. In rev-vdW-DF2, 7 differences between them of over 0.2 eV (0.61 on average) were 25% off, and 100% had the right sign. So rev-vdW-DF2 missed our pass mark (0.2 eV and 25%, with differences under 50% off and 85% right in sign). Trends between faces are barely tested. No measured case had a halogen, a precursor or a large ligand, or was on Mo or a compound.", "That check is of clean faces. Among spectators only two values were checked, water's binding among O on Ru and CO's barrier to burning among O on Rh (with 0.44 of a layer, against the measured 0.5), and the mean absolute error was 0.18 eV (20% of the mean size) in rev-vdW-DF2, 0.33 (37%) in r²SCAN+rVV10, 0.18 (21%) in optB88-vdW and 0.27 (30%) in RPBE. These are too few for a pass.", "A lower arrangement may exist. A fragment that is no step's reactant has seldom had such a start.", "Of 161 random states and tops on covered faces, a search twice as long from another seed found one lower by over 0.1 eV for 29 (18%), by 1.12 eV at most, and only a higher one for 25. It found one for 1 of the 2 that had none.", "In 14 random cases with no spin in the narrower cells, VASP's r²SCAN+rVV10 gave the saddles' heights over their two ends within 0.008 eV of this program's on average (1.0% of their mean size), and 0.04 eV at worst."], "search": "The learned potential PET-MAD relaxed 56 starts, and then 32 changes to the lowest. The starts brought the free molecule down onto the layer or into a hole in it, or took its poses from the clean face, so a lower form may lie behind a barrier. Some were set aside, as it broke up (4 starts). Another learned potential relaxed the lowest again. DFT relaxed 6 of the proposed structures.", "reaction": "SiHCl3(g) → SiHCl3*", "its_energy_eV": {"covered": {"rev-vdW-DF2": -1.49, "r²SCAN+rVV10": -1.67, "optB88-vdW": -1.5, "RPBE": -0.28, "range": "1.39 eV, 113% of their mean size (0.18 eV without RPBE)", "signs": "agree"}}, "entrance": "PET-MAD pressed the molecule through the layer onto the slab and lifted it off in several ways, and DFT relaxed only the highest point of the lowest one or two, with the height of its centre held and springs that keep its bonds from stretching far, which can raise it. A point whose layer then moved by over 0.8 Å is passed over, so the easiest way in may be lower. It lay 3.6 Å from the slab, and at -0.27 eV against the free molecule in rev-vdW-DF2. So no clear barrier over the gas was seen, but the potential may hide one further in. The layer moved by up to 0.3 Å in that relaxation, so a point further in may lie higher.", "in_rev-vdW-DF2": {"bonded": "Si to 1 Co; H to 1 Co", "bonds_to_the_slab_Å": {"Si2–Co(s)": [2.23], "H3–Co(s)": [1.5]}, "own_bonds_Å": {"Cl1–Si2": 2.09, "Si2–H3": 1.9, "Si2–Cl4": 2.08, "Si2–Cl5": 2.12}, "bader_charge_e": -0.17, "bader_charges_e": {"Cl1": -0.72, "Si2": 2.16, "H3": -0.2, "Cl4": -0.72, "Cl5": -0.7}, "work_function_eV": {"the_layer_alone": 5.53, "with_it": 5.8}, "wavenumbers_cm-1": "26 48 62 104 122 124 183 185 272 398 447 483 517 674 1926", "to_the_nearest_spectators_Å": ["Cl5–O(l) 3.42", "Cl5–C(l) 3.43", "Cl5–C(l) 3.45"], "structure_Å": "Cl1 0.00 0.00 3.14; Si2 1.73 -0.65 2.17; H3 2.00 0.88 1.08; Cl4 3.34 0.09 3.26; Cl5 1.80 -2.71 2.67; Co(s) 1.73 -0.13 0.01; O(l) 1.86 -6.12 2.90; C(l) 5.07 -3.17 1.73; C(l) -1.48 -3.28 1.77"}, "notes": ["So that value says nothing of the layer's effect, and isn't given."], "doubts": ["Some of these results are doubtful; see the notes after them."], "notes_on_the_results": {"doubts": ["In rev-vdW-DF2 2 of 6 starts of SiHCl3* didn't stay as they were. The lowest of those became SiCl3* + H*, 0.06 eV above the given state, which may be short-lived."]}, "run_times": ["a search for a fragment's layers with the learned potential PET-MAD (132 atoms): 5,881 s on 16 vCPUs (AMD EPYC).", "anneals by molecular dynamics, and relaxations with a learned potential, and not DFT (104 atoms): 109 s on one shared H100.", "relaxations with a learned potential, and not DFT, 2 runs (104 to 109 atoms): 1 s each on one shared H100.", "rev-vdW-DF2 relaxation of a slab in our DFT code, 10 runs (104 to 109 atoms): 105 to 370 s each on 16 vCPUs (AMD EPYC, Intel Xeon).", "rev-vdW-DF2 single point on a slab in our DFT code, with a search for lower electronic states, 6 runs (104 to 109 atoms): 33 to 728 s each on 16 vCPUs (AMD EPYC, Intel Xeon).", "a search for a fragment's poses with the learned potential PET-MAD (101 atoms): 1,091 s on 16 vCPUs (AMD EPYC).", "a search for a fragment's poses among spectators with the learned potential PET-MAD (109 atoms): 1,676 s on 16 vCPUs (Intel Xeon).", "r²SCAN+rVV10 single point on a slab in our DFT code, with a search for lower electronic states, 4 runs (104 to 109 atoms): 155 to 423 s each on 16 vCPUs (AMD EPYC, Intel Xeon).", "optB88-vdW single point on a slab in our DFT code, with a search for lower electronic states, 4 runs (104 to 109 atoms): 51 to 145 s each on 16 vCPUs (AMD EPYC, Intel Xeon).", "RPBE single point on a slab in our DFT code, with a search for lower electronic states, 4 runs (104 to 109 atoms): 51 to 72 s each on 16 vCPUs (AMD EPYC, Intel Xeon).", "rev-vdW-DF2 force constants of an adsorbate by finite differences in our DFT code (109 atoms): 452 s on 16 vCPUs (AMD EPYC).", "rev-vdW-DF2 relaxation with a molecule's height held in our DFT code, with the learned potential PET-MAD choosing the steps, 2 runs (109 atoms): 80 to 186 s each on 16 vCPUs (AMD EPYC, Intel Xeon)."]}